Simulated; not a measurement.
{"formula": "Ge2TeSe", "space_group": "R3m", "property": "orbital make-up of the electronic states", "method": {"name": "r²SCAN+rVV10, with Löwdin's projections of the states", "program": "our DFT code", "known_error": "In our tests on 61 crystals, our DFT code and VASP agreed within 0.05 eV on a centre and 1 point on a share nine times in ten, but another choice of orbitals often changes a share by 10 to 60% of itself, and typically moves a centre by 0.1 eV, or by 0.3 for an early metal's d and 0.7 for a metal's p."}, "notes": ["Our DFT code projects the states on free atoms' orbitals, made orthogonal by Löwdin's method, and our own script averages over energy, so counts and shares are approximate.", "A shell's centre is the mean energy of the middle 80% of its filled states, over all its element's atoms, and its marks are the means around their 10% and 90% points. Its count includes its share of the bonds, so a formally empty shell has one too.", "Energies are from the valence-band top, and states are counted down to −17 eV. A shell may have gaps between its marks, so its centre is a mean and needn't be a level. Weight in a distant band can pull a mark far out, and the centre too.", "The shares of the highest filled and the lowest empty state are means over any states that are degenerate with them. Those within 0.3 eV can differ, since a flatter band nearby can outweigh that state.", "The rest of the states lies in shells that aren't named, such as most elements' outer s, or in no orbital, as between the atoms.", "These states are calculated without spin–orbit coupling, which would split Se 4p and Te 5p, and could mix or swap the make-up of the band edges.", "The remaining notes are on the crystal's structure and ground state.", "With spin–orbit coupling a gap in r²SCAN+rVV10 is usually too narrow, so it needn't be nearer the real one than the gap without."], "caution": "The crystal's structure or ground state is in some doubt; see the notes after the results.", "values": {"filled_shells": {"Ge 4s": {"electrons_per_atom": 1.8, "centre_eV": -7.64, "lower_mark_eV": -11.6, "upper_mark_eV": -1.8}, "Ge 4p": {"electrons_per_atom": 2.1, "centre_eV": null, "lower_mark_eV": null, "upper_mark_eV": -1.6}, "Te 5s": {"electrons_per_atom": 1.7, "centre_eV": -11.98, "lower_mark_eV": -13.5, "upper_mark_eV": -7.0}, "Te 5p": {"electrons_per_atom": 4.0, "centre_eV": -3.78, "lower_mark_eV": -8.0, "upper_mark_eV": -1.6}, "Se 4p": {"electrons_per_atom": 4.3, "centre_eV": -3.54, "lower_mark_eV": -7.2, "upper_mark_eV": -1.3}}, "shares_within_0.3_eV_of_the_valence_band_top_percent": {"Se 4p": 35, "Ge 4s": 27, "Te 5p": 23, "Ge 4p": 11, "Te 5s": 1, "the rest": 4}, "shares_within_0.3_eV_of_the_conduction_band_bottom_percent": {"Ge 4p": 66, "Te 5p": 8, "Te 5s": 8, "Se 4p": 6, "Ge 4s": 4, "the rest": 9}, "shares_of_the_highest_filled_state_percent": {"Se 4p": 33, "Ge 4s": 30, "Te 5p": 24, "Ge 4p": 8, "the rest": 4}, "shares_of_the_lowest_empty_state_percent": {"Ge 4p": 69, "Te 5s": 8, "Te 5p": 7, "Se 4p": 4, "Ge 4s": 3, "the rest": 9}}, "structure": {"cell": {"a": 3.941, "c": 23.933}, "sites": [["Ge", "3a", 0, 0, 0], ["Ge", "3a", 0, 0, 0.17], ["Te", "3a", 0, 0, 0.5681], ["Se", "3a", 0, 0, 0.3864]], "relaxed_in": "r²SCAN+rVV10", "starting_structure": "a calculated one from the Alexandria database"}, "ground_state": {"method": "r²SCAN+rVV10", "program": "our DFT code", "energy_above_hull_meV_per_atom": 85, "magnetic_order": "none"}, "notes_on_the_results": {"notes": ["Part of Ge 4p lies far down, among the s bands, which pull its lower mark down to −11.4 eV, and can pull its centre too, which comes out at −4.12 eV, so neither is given as a value.", "The remaining notes are on the crystal's structure and ground state.", "Another structure of this formula, one from the Materials Project in space group R-3m, whose strongest bonds, judged by their lengths, form a three-dimensional network, lies 11 meV per atom below the crystal.", "In r²SCAN+rVV10, a gap as narrow as this crystal's is often half the real one, or less."]}, "run_times": {"this_property": ["Our DFT code, r²SCAN+rVV10 single point with density of states (4 atoms, 9×9×9 k-mesh, 16×16×16 k-mesh for the density of states): 20 s on 16 vCPUs (AMD EPYC)."]}}